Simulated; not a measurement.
{"formula": "Pd2AuSe3", "space_group": "P-3m1", "property": "relaxed structure and formation energy", "method": {"name": "r²SCAN", "program": "dft", "known_error": "On compounds other than oxides and halides in our tests, it missed measured formation enthalpies by 0.06 eV per atom and volumes by 1.6% on average. Its competing phases and elements may have used any of our builds. Put on one zero, their energies agreed within 0.13 meV per atom in nine of ten, but about one magnetic run in fifty ended in another state."}, "notes": ["A learned potential took the relaxation's first steps, and DFT finished it. No distortion of lower symmetry was looked for, except any that an order of spins or orbitals brings, so the crystal may be unstable against one.", "The values with spin–orbit coupling rest on a further run, with no atom moved. All the others leave it out.", "The hull is built from a list of measured and predicted phases of these elements, in the same method. Most of those were relaxed by a learned potential and then loosely by DFT, which in a few left the potential's cell as it was.", "In our tests the cohesive energies of 22 transition metals missed by 0.4 eV per atom on average, and a compound carries its elements' errors in proportion.", "The states at the Fermi level are averaged over about 0.1 eV.", "A label such as Pd1 counts that element's sites, in the structure's order.", "The formation energy is relative to fcc Pd (ferromagnetic in r²SCAN, unlike the real metal; the moments lower that metal by about 10 meV per Pd atom), fcc Au and trigonal Se.", "Our list of phases has no other structure of this formula, so none was compared."], "values": {"formation_energy_eV_per_atom": -0.256, "energy_above_hull_meV_per_atom": 47, "cohesive_energy_eV_per_atom": 3.46, "band_gap_eV": 0.0, "states_at_fermi_level_per_eV_per_atom": 0.27, "unenhanced_sommerfeld_coefficient_mJ_per_K2_per_mol_of_atoms": 0.64, "density_g_per_cm3": 8.95, "volume_Å3_per_atom": 20.0, "magnetic_order": "none", "formation_energy_with_spin_orbit_eV_per_atom": -0.247, "band_gap_with_spin_orbit_eV": 0.0, "states_at_fermi_level_with_spin_orbit_per_eV_per_atom": 0.28, "dimensions_of_bonding": 3, "is_polar": false, "nearest_neighbours_Å": {"Pd–Se": 2.45, "Pd–Au": 2.8}, "neighbours": {"Pd1": "6 Se at 2.59 Å [PdSe₆ octahedron, angles 82 to 98°]", "Pd2": "4 Se at 2.45 Å and 2 Au at 2.80 Å", "Au": "3 Pd at 2.80 Å and 3 Se at 2.82 Å", "Se": "3 Pd (2 at 2.45 and 1 at 2.59 Å) and 1 Au at 2.82 Å"}, "shortest_distances_of_other_pairs_Å": {"Pd–Pd": 3.7}, "lowest_mixture_of_other_formulas": [{"formula": "PdSe", "space_group": "P4_2/m", "share_of_atoms": 0.667, "formation_energy_eV_per_atom": -0.389, "structure_is_from": "the Materials Project"}, {"formula": "AuSe", "space_group": "C2/m", "share_of_atoms": 0.333, "formation_energy_eV_per_atom": -0.132, "structure_is_from": "the Materials Project"}], "energy_above_that_mixture_meV_per_atom": 47}, "structure": {"cell": {"a": 7.407, "c": 5.052}, "sites": [["Pd", "1a", 0, 0, 0], ["Pd", "3e", 0.5, 0, 0], ["Au", "2d", "1/3", "2/3", 0.3569], ["Se", "6i", 0.1756, 0.8244, 0.7467]], "relaxed_in": "r²SCAN", "before_relaxation": {"source": "a calculated one from the Alexandria database", "space_group": "P-3m1", "cell": {"a": 7.464, "c": 5.095}, "sites": [["Pd", "1a", 0, 0, 0], ["Pd", "3e", 0.5, 0, 0], ["Au", "2d", "1/3", "2/3", 0.3608], ["Se", "6i", 0.1755, 0.8245, 0.7463]]}}, "notes_on_the_results": {"notes": ["Through its 6 Se, Pd1 shares edges with 6 Pd, and corners with 6 Au. Through its 4 Se, Pd2 shares edges with 2 Pd and 2 Au, and corners with 4 Pd (Pd–Se–Pd 98°). Through its 3 Se, Au shares edges with 3 Pd, and corners with 3 Pd.", "No lower state came from starting with parallel spins.", "It has no gap, as the valence and conduction bands overlap, by at least 0.57 eV.", "With spin–orbit coupling it has no gap, as the valence and conduction bands overlap by at least 0.55 eV. Without it there is none, as they overlap by at least 0.57 eV. The two overlaps come from different k-points, so a change in them needn't all be the coupling's."]}, "run_times": {"relaxation_and_ground_state": ["The learned potential PET-MAD, first guess at the structure, which DFT may not use (12 atoms): 12 s on 4 vCPUs (AMD EPYC).", "r²SCAN single point, 5 runs (12 atoms): from 17 s (175 k-points, spin-polarised, light settings) to 68 s (480 k-points) on 4 vCPUs (Intel Xeon), summing to 3.1 min.", "r²SCAN relaxation (12 atoms, 200 k-points, 6 steps): 10 s on 16 vCPUs (AMD EPYC).", "r²SCAN single point with band energies, 2 runs (12 atoms, 243 k-points): 9 s (bands at 132 k-points) and 25 s (bands at 386 k-points) on 16 vCPUs.", "r²SCAN single point with band energies, 2 runs (12 atoms, 243 k-points, bands at 15 k-points): 15 s each on 4 vCPUs (Intel Xeon).", "r²SCAN single point with density of states (12 atoms, 96 k-points, 768-point k-mesh for the density of states): 29 s on 16 vCPUs (Intel Xeon).", "r²SCAN+SOC single point with density of states (12 atoms, 96 k-points, 768-point k-mesh for the density of states): 26 s on 16 vCPUs (AMD EPYC).", "r²SCAN+SOC single point with band energies (12 atoms, 96 k-points, bands at 12 k-points): 23 s on 16 vCPUs (Intel Xeon).", "Together these used 48 vCPU-minutes."]}}